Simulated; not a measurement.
{"formula": "PdO2", "space_group": "P6_3mc", "property": "effective masses", "method": {"name": "r²SCAN+rVV10 without spin–orbit coupling or phonons, as the bare bands' conductivity masses, averaged over each edge's carriers at 300 K", "program": "The DFT code and BoltzTraP2 26.3.1"}, "notes": ["A carrier's mass is the harmonic mean over directions.", "The distance to the next band is the least at one k-point, among the states within 0.1 eV of the edge.", "Coordinates of k are in the reciprocal axes of the conventional cell.", "The remaining notes are on the crystal's structure and ground state.", "In our tests on compounds of Rh, Ir, Pd, Pt or Au with oxygen or a halogen, the gap in r²SCAN+rVV10 was typically 30 to 50% narrower than HSE06's, which may itself be too wide."], "caution": "Some of these results are doubtful; see the notes after them.", "structure": {"cell": {"a": 3.049, "c": 8.374}, "sites": [["Pd", "2b", "1/3", "2/3", 0], ["O", "2a", 0, 0, 0.1157], ["O", "2b", "1/3", "2/3", 0.3844]], "relaxed_in": "r²SCAN+rVV10", "starting_structure": "a calculated one from the Alexandria database"}, "values": {"electron_mass_mₑ": 0.84, "electron_masses_by_direction_mₑ": {"in the ab plane": 0.79, "along c": 0.97}, "electron_density_of_states_mass_mₑ": 2.8, "effective_density_of_conduction_states_at_300_K_per_cm3": 1.2e+20, "conduction_bottom_at": "near k = (0.32, 0, 0)", "distance_to_the_next_conduction_band_eV": 0.67, "hole_mass_mₑ": 4.2, "hole_masses_by_direction_mₑ": {"in the ab plane": 3.4, "along c": 8.7}, "hole_density_of_states_mass_mₑ": 14, "effective_density_of_valence_states_at_300_K_per_cm3": 1.3e+21, "valence_top_at": "near k = (0.12, 0, 0)", "distance_to_the_next_valence_band_eV": 0.0}, "ground_state": {"method": "r²SCAN+rVV10", "program": "dft", "energy_above_hull_meV_per_atom": 32, "magnetic_order": "none"}, "notes_on_the_results": {"notes": ["The gap of these bands, 1.28 eV, is well under HSE06's with spin–orbit coupling, 2.59, so their edges may be other states than the real ones, or have other shapes.", "The remaining notes are on the crystal's structure and ground state.", "The crystal lies 32 meV per atom above another structure of this formula, one built by analogy with a form of PtO₂, in space group Pnnm."], "on_the_method": {"known_error": "We have no test on bands as narrow as its holes', whose masses depend strongly on the functional, and whose real carriers often hop as small polarons."}}, "run_times": {"this_property": ["r²SCAN+rVV10 single point with band energies, 6 runs (6 atoms, 192 k-points): from 5 s (bands at 1 k-point) to 13 s (bands at 320 k-points) on 4 vCPUs (AMD EPYC), summing to 57 s.", "BoltzTraP2, band interpolation and Boltzmann transport (6 atoms, 3 bands, 555 irreducible k-points): 12 s on 4 vCPUs (AMD EPYC).", "Together these used 4.6 vCPU-minutes."]}}